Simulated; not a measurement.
{"formula": "ZrI2", "space_group": "P-1", "property": "electric field gradients and quadrupole couplings", "method": {"name": "r²SCAN+rVV10", "program": "dft", "known_error": "In our tests on 74 crystals, none a known magnet or with a U, 83 quadrupole couplings lay typically 10% from the measured ones, but small ones can be far off, and in four salts with nearly degenerate d orbitals Fe's Mössbauer splittings were mostly 1.6 to 3 times too large."}, "notes": ["The gradients are for atoms at rest. Vzz is the tensor's principal value of largest size. A coupling is the size of eQVzz/h, for the isotope's tabulated quadrupole moment Q (Stone, IAEA, INDC(NDS)-0833, 2021). A site's number counts its element's sites in the structure's order.", "Spin–orbit coupling is left out, which can move the gradients at and beside I. In our tests it moved some heavy elements' by next to nothing, and Bi's in Bi₂Se₃ by over half.", "The gradients are those of the magnetic state, whose order, uneven filling of the orbitals or slight distortion can give a site a gradient or an asymmetry that the structure's symmetry forbids. Where it makes a site's atoms differ, the largest is given. An NQR line leaves out the hyperfine field of that order, which would split it.", "The remaining notes are on the crystal's structure and ground state.", "Without a U, the gap in r²SCAN+rVV10 of a compound with moments on an open d shell can be several times too narrow.", "r²SCAN+rVV10 can choose the wrong magnetic order, or give one to a crystal that really has none."], "caution": "Some of these results are doubtful; see the notes after them.", "values": {"sites": {"Zr1": {"Vzz_1e21_V_per_m2": -4.94, "asymmetry": 0.95, "isotope": "91Zr", "quadrupole_coupling_size_MHz": 21.0, "highest_NQR_line_MHz": 5.61}, "Zr2": {"Vzz_1e21_V_per_m2": -1.39, "asymmetry": 0.63, "isotope": "91Zr", "quadrupole_coupling_size_MHz": 5.9, "highest_NQR_line_MHz": 1.66}, "Zr3": {"Vzz_1e21_V_per_m2": -2.47, "asymmetry": 0.71, "isotope": "91Zr", "quadrupole_coupling_size_MHz": 10.5, "highest_NQR_line_MHz": 2.92}, "I1": {"Vzz_1e21_V_per_m2": -25.2, "asymmetry": 0.74, "Vzz_axis": "at 90° to its shortest bond (to Zr)", "isotope": "127I", "quadrupole_coupling_size_MHz": 419, "highest_NQR_line_MHz": 116}, "I2": {"Vzz_1e21_V_per_m2": -22.8, "asymmetry": 0.77, "Vzz_axis": "at 90° to its shortest bond (to Zr)", "isotope": "127I", "quadrupole_coupling_size_MHz": 379, "highest_NQR_line_MHz": 104}, "I3": {"Vzz_1e21_V_per_m2": -27.8, "asymmetry": 0.75, "Vzz_axis": "at 90° to its shortest bond (to Zr)", "isotope": "127I", "quadrupole_coupling_size_MHz": 462, "highest_NQR_line_MHz": 127}, "I4": {"Vzz_1e21_V_per_m2": -29.6, "asymmetry": 0.85, "Vzz_axis": "at 89° to its shortest bond (to Zr)", "isotope": "127I", "quadrupole_coupling_size_MHz": 492, "highest_NQR_line_MHz": 133}, "I5": {"Vzz_1e21_V_per_m2": -23.5, "asymmetry": 0.76, "Vzz_axis": "at 89° to its shortest bond (to Zr)", "isotope": "127I", "quadrupole_coupling_size_MHz": 391, "highest_NQR_line_MHz": 108}, "I6": {"Vzz_1e21_V_per_m2": -20.4, "asymmetry": 0.38, "Vzz_axis": "at 89° to its shortest bond (to Zr)", "isotope": "127I", "quadrupole_coupling_size_MHz": 339, "highest_NQR_line_MHz": 98.9}}}, "structure": {"cell": {"a": 9.008, "b": 9.078, "c": 9.195, "alpha": 107.22, "beta": 107.54, "gamma": 107.25}, "sites": [["Zr", "2i", 0.0258, 0.078, 0.2358], ["Zr", "2i", 0.099, 0.2939, 0.0335], ["Zr", "2i", 0.2958, 0.0324, 0.0966], ["I", "2i", 0.0769, 0.224, 0.6982], ["I", "2i", 0.144, 0.4455, 0.3738], ["I", "2i", 0.2337, 0.685, 0.0796], ["I", "2i", 0.3082, 0.9218, 0.769], ["I", "2i", 0.3745, 0.1466, 0.4476], ["I", "2i", 0.4634, 0.3831, 0.1543]], "relaxed_in": "r²SCAN+rVV10", "starting_structure": "a calculated one from the Materials Project"}, "ground_state": {"method": "r²SCAN+rVV10", "program": "dft", "energy_above_hull_meV_per_atom": 59, "magnetic_order": "antiferromagnetic", "kind_of_order_is_decided_in_this_method": false}, "notes_on_the_results": {"notes": ["By Löwdin's projections, I1's p orbital along the axis of Vzz holds 1.86 electrons, and the two across it 1.70 each on average; I3's p orbital along the axis of Vzz holds 1.88 electrons, and the two across it 1.70 each on average; I4's p orbital along the axis of Vzz holds 1.88 electrons, and the two across it 1.70 each on average. These counts move charge from anions to cations, so they compare only between sites with like neighbours, and to about 0.03 electron. In our tests an imbalance of under 0.2 electron followed the gradient poorly.", "Where the asymmetry is near 1, Vzz's sign and axis say little.", "The remaining notes are on the crystal's structure and ground state.", "The crystal's relaxation began in space group R-3 with 18 atoms in the primitive cell, and didn't keep that symmetry.", "The crystal lies 59 meV per atom above another structure of this formula, a measured one (COD 1537359) in space group P2_1/m.", "Against the structure on which the magnetic orders were first compared, the lowest one's relaxation strains the crystal by up to 1.7% and shifts atoms by up to 0.34 Å."]}, "run_times": {"this_property": ["r²SCAN+rVV10 single point with electric field gradients (18 atoms, 4×4×4 k-mesh, spin-polarised): 9.0 min on 16 vCPUs (Intel Xeon).", "r²SCAN+rVV10 single point (18 atoms, 4×4×4 k-mesh, spin-polarised): 7.0 min on 16 vCPUs (Intel Xeon).", "Together these used 4.3 vCPU-hours."]}}